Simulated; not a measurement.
{"property": "XPS core-level shifts at a defect", "host": "wurtzite AlN", "formula": "AlN", "space_group": "P6_3mc", "defect": "Be on a site of Al next to S on a site of N", "symbol": "Be_Al–S_N(0)", "charge": 0, "series": ["Core-level shifts of S in wurtzite AlN", "Core-level shifts of Be in wurtzite AlN", "Core-level shifts of the host's atoms around a guest on a site of Al next to S on a site of N in wurtzite AlN"], "method": "Every value is calculated by DFT, and not measured, in the plane-wave PAW program VASP 6.6.1. The cell has 160 sites, on a lattice from r²SCAN in our DFT code, with one mean-value k-point, a cutoff of 410 eV and the PAW files Al_GW, Be_GW, N and S_GW. The start is the lowest state of this charge in an earlier search of many sites, shapes and spins, in r²SCAN and HSE06. Its relaxation is in the meta-GGA r²SCAN, as a closed shell. That state's bonds, charges and core levels are used to choose at most three atoms, within 5.5 Å of the defect. On that structure, r²SCAN, the screened hybrid HSE06 and the GGA PBEsol give each one's binding energy as the difference of two total energies (ΔSCF), without and with a whole core hole. Its electron leaves the cell, the valence electrons relax, and the atoms and the other core electrons are held. The hole has no spin, and there is no spin–orbit coupling. Such an energy holds a constant of the PAW file, so only its shift is given, from a reference in the same supercell. Our own code aligns each cell with the perfect one by its far atoms' core levels, and takes out the potential of a charged defect's images, as Kumagai and Oba's point charges (Phys. Rev. B 89, 195205) in the crystal's calculated static permittivity. Bader charges are from critic2, with the smooth valence density summed in the whole density's basins, so they can differ from all-electron ones. The warm-ups start from neutral atoms' density, which in a charged cell draws a harmless warning from VASP's mixer (BRMIX).", "definitions": "A positive shift is to a higher binding energy. It's that between two peaks of one sample, with one Fermi level, in the limit of few defects. A defect that moves the Fermi level also moves all the peaks together, which isn't counted. A charged defect's own potential is counted, with no screening by free carriers or by a nearby defect of the other sign. The initial-state part is from the Kohn–Sham core level in the ground state, and the screening part is the rest, which is negative where the electrons screen the hole better than at the reference. The final state is the one that an SCF with a closed shell reached, and there are no satellites, widths or intensities. Few atoms lie beside a dilute defect, so a shift doesn't show that its peak could be seen. A small v is a vacancy.", "lab_check": "This method missed its lab check, whose mark was a mean miss of 25%. On 36 shifts of a host's atom with one or two known bonds changed, r²SCAN's mean miss was 0.63 eV, or 56% of the measured shifts' mean size (59% in HSE06 and 52% in PBEsol). Of the 34 that were measured at 0.3 eV or more, it gave 33 the right sign and 1 almost no shift, but it gave the smaller shift of Si–H in silicon the wrong sign. All are lines of O, C, Si, Ge or As, so no metal's line was checked, and none was measured at a lone defect in a bulk crystal. They are of the same bond at a surface, at an interface or in a film, where its strain, screening and charge differ. Our shift was too large in 13 of the 14 where our defect was charged (mostly O–H), and too small in 15 of the 22 where it was neutral. On 6 shifts between two forms of a guest, mostly in heavily doped or implanted samples, r²SCAN's mean miss was 2.55 eV (89%), with every sign right. Most of that miss is from two shifts in SiO₂ between forms of opposite charge, which it made about 2.5 times too large.", "known_error": "In our tests in r²SCAN, a cell about twice as large moved 35 shifts at 16 charged defects by a mean 0.02 eV (1.5% of their mean size) and at most 0.08, and 12 shifts at 6 neutral ones by a mean 0.04 eV (6%) and at most 0.15, at a deep defect in silicon. A cutoff of 600 eV with harder PAW files for the light elements moved 20 shifts by a mean 0.01 eV (0.7%). Like atoms' core levels in the perfect cells differ by up to 0.04 eV, and mostly by under 0.01, so a shift of under 0.1 eV means little. Searching 61 defects again, with three times the random moves, found a lower state at 7 of their 183 stable charges (4%).", "notes": ["In our tests on a few gas molecules, the frozen core of this PAW file for S made S 2p shifts about 6% larger than all-electron ΔSCF's in PySCF.", "For Be 1s, r²SCAN's initial-state shifts are rough, and so are its screening parts. The whole shifts aren't affected.", "In our tests on a few gas molecules, the frozen core of this PAW file for Al put two Al 2p shifts a mean 0.15 eV (12%) off all-electron ΔSCF's in PySCF."], "lines": [{"line": "S 2p", "atom": "S1", "which": "the defect's own S", "neighbours_in_r²SCAN": "1 Be at 2.12 Å and 3 Al at 2.20 to 2.24 Å", "Bader_charge_in_r²SCAN_e": -1.67, "against": "the line of S_N(+1) in the same crystal", "shift_eV": {"r²SCAN": -0.89, "HSE06": -0.89, "PBEsol": -0.84}, "agreement_between_methods": "The three methods agree on the sign. They span 0.05 eV, or 6% of their mean size.", "parts_in_r²SCAN_eV": {"initial_state": -0.87, "screening": -0.02}, "alignment_and_images_included_in_r²SCAN_eV": -0.47, "reference_sites_in_r²SCAN": [{"neighbours": "4 Al at 2.21 to 2.26 Å", "Bader_charge_e": -1.68}]}, {"line": "Be 1s", "atom": "Be2", "which": "the defect's own Be", "neighbours_in_r²SCAN": "3 N at 1.76 to 1.77 Å and 1 S at 2.12 Å", "Bader_charge_in_r²SCAN_e": 1.69, "against": "the line of Be_Al(-1) in the same crystal", "shift_eV": {"r²SCAN": 0.42, "HSE06": 0.42, "PBEsol": 0.4}, "agreement_between_methods": "The three methods agree on the sign. They span 0.02 eV, or 5% of their mean size.", "alignment_and_images_included_in_r²SCAN_eV": 0.49, "reference_sites_in_r²SCAN": [{"neighbours": "4 N at 1.83 to 1.84 Å", "Bader_charge_e": 1.7}]}, {"line": "Al 2p", "atom": "Al8", "which": "the Al whose bonds the defect changes most, or one of several such, which is on or near a site of its own, 2.2 Å from the nearest part of the defect", "neighbours_in_r²SCAN": "3 N at 1.85 to 1.86 Å and 1 S at 2.24 Å", "Bader_charge_in_r²SCAN_e": 2.38, "against": "the line of Al in the perfect crystal", "shift_eV": {"r²SCAN": 0.17, "HSE06": 0.19, "PBEsol": 0.15}, "agreement_between_methods": "The three methods agree on the sign. They span 0.04 eV, or 24% of their mean size.", "parts_in_r²SCAN_eV": {"initial_state": 0.27, "screening": -0.1}, "alignment_and_images_included_in_r²SCAN_eV": 0.01, "reference_sites_in_r²SCAN": [{"neighbours": "4 N at 1.89 to 1.90 Å", "Bader_charge_e": 2.4}]}], "structure_in_r²SCAN": {"shape": "One S lies on a 4-fold site of N, with 1 Be at 2.12 Å and 3 Al at 2.20 to 2.24 Å. One Be lies 0.35 Å from a 4-fold site of Al, with 3 N at 1.76 to 1.77 Å and 1 S at 2.12 Å. Those two atoms are 2.12 Å apart.", "largest_force_eV_per_Å": 0.02, "triplet_above_the_closed_shell_at_this_structure_and_k_point_eV": 5.62, "nearest_and_most_shifted_atoms": {"columns": "atom, x, y and z (Å from the defect's middle), Bader charge (e), and initial-state shift (eV; Al 2p, Be 1s, N 1s and S 2p) from its own site in the perfect crystal, or for one of the defect's own atoms from its reference", "rows": ["S1 0.000 0.994 -0.365 -1.67 -0.87", "Be2 0.000 -0.994 0.365 +1.69 +0.45", "N3 -1.510 -1.590 -0.327 -2.39 -0.39", "N4 1.510 -1.591 -0.328 -2.39 -0.39", "N5 0.000 -0.712 2.109 -2.39 -0.40", "Al6 1.752 2.134 0.312 +2.37 +0.21", "Al7 -1.752 2.134 0.313 +2.37 +0.21", "Al8 0.000 1.117 -2.597 +2.38 +0.27", "Al9 1.548 -3.368 0.230 +2.40 -0.25", "Al10 -1.549 -3.368 0.228 +2.40 -0.25", "Al11 -1.543 -1.573 2.701 +2.40 -0.19", "Al12 1.543 -1.573 2.701 +2.40 -0.19", "Al13 0.000 1.086 2.676 +2.40 +0.14", "Al14 -1.527 -1.566 -2.218 +2.40 -0.09", "Al15 1.527 -1.567 -2.219 +2.40 -0.09", "N16 0.001 -0.706 -2.930 -2.39 -0.12", "N17 0.000 1.125 -5.323 -2.40 +0.24"]}, "references": {"Be_Al(-1)": "One Be lies on a 4-fold site of Al, with 4 N at 1.83 to 1.84 Å.", "S_N(+1)": "One S lies on a 4-fold site of N, with 4 Al at 2.21 to 2.26 Å."}, "primitive_cell_Å": ["3.1071 0.0000 0.0000", "-1.5536 2.6908 0.0000", "0.0000 0.0000 4.9789"], "supercell_matrix": [[-4, 0, 0], [1, -2, 2], [2, 5, 0]], "nearest_image_Å": 12.4}, "run_times": ["r²SCAN relaxation in VASP, with core levels and a triplet's single point, 3 runs (160 atoms): 326 to 482 s each on 16 vCPUs (AMD EPYC, Intel Xeon).", "r²SCAN relaxation of the perfect cell in VASP, with core levels (160 atoms): 205 s on 16 vCPUs (AMD EPYC).", "r²SCAN single point in VASP, and its Bader charges in critic2, 4 runs (160 atoms): 200 to 406 s each on 16 vCPUs (AMD EPYC, Intel Xeon).", "r²SCAN single points without a core hole and with each, in VASP, from a semilocal warm-up, 5 runs (160 atoms): 252 to 544 s each on 16 vCPUs (AMD EPYC).", "HSE06 single point without a core hole, in VASP, from a semilocal warm-up, 4 runs (160 atoms): 310 to 627 s each on 16 vCPUs (AMD EPYC, Intel Xeon).", "HSE06 single point with a core hole, in VASP, from a semilocal warm-up, 7 runs (160 atoms): 383 to 723 s each on 16 vCPUs (AMD EPYC, Intel Xeon).", "PBEsol single points without a core hole and with each, in VASP, from a semilocal warm-up, 5 runs (160 atoms): 89 to 216 s each on 16 vCPUs (AMD EPYC, Intel Xeon).", "PBEsol single point without a core hole, in VASP, from a semilocal warm-up (160 atoms): 59 s on 16 vCPUs (Intel Xeon)."]}